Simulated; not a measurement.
{"formula": "Hf2Ti3C4", "space_group": "C2/m", "property": "plasma frequency and Fermi velocity", "method": {"name": "r²SCAN", "program": "The DFT code and BoltzTraP2 26.3.1", "known_error": "In our tests on 28 metals, its plasma frequencies missed the measured ones by 13% in the median and were mostly too high, most of all in the magnets Fe and FeSn, at 1.7 and 2.6 times the measured."}, "notes": ["BoltzTraP2 interpolated the bands from 1320 irreducible k-points. The sums over the Fermi surface are at 300 K, without spin–orbit coupling. The plasma frequency is Drude's, unscreened. All electrons are taken to have one mean free path λ, which isn't calculated. Correlations that make electrons heavier are left out."], "structure": {"cell": {"a": 10.311, "b": 3.152, "c": 7.702, "beta": 118.15}, "sites": [["Hf", "4i", 0.3988, 0, 0.6108], ["Ti", "2a", 0, 0, 0], ["Ti", "4i", 0.2109, 0, 0.8214], ["C", "4i", 0.2008, 0, 0.2955], ["C", "4i", 0.3953, 0, 0.096]], "relaxed_in": "r²SCAN", "starting_structure": "a calculated one from the Alexandria database"}, "values": {"plasma_frequency_eV": 3.49, "rms_fermi_velocity_1e5_m_per_s": 4.72, "resistivity_times_mean_free_path_1e-16_ohm_m2": 20.0, "lowest_plasma_frequency_eV": 2.55, "highest_plasma_frequency_eV": 4.1, "resistivity_times_mean_free_path_along_best_axis_1e-16_ohm_m2": 15.4, "resistivity_times_mean_free_path_along_worst_axis_1e-16_ohm_m2": 38.7}, "ground_state": {"method": "r²SCAN", "program": "dft", "energy_above_hull_meV_per_atom": 51, "magnetic_order": "none"}, "notes_on_the_results": {"notes": ["The plasma frequency is 4.10 eV at 10° from a, 3.65 along b and 2.55 at 10° from the normal to the ab plane, with a root mean square of 3.49.", "The resistivity times λ is 15.4 × 10⁻¹⁶ Ω m² at 9° from a, 16.8 along b and 38.7 at 9° from the normal to the ab plane, with a harmonic mean of 20.0."]}, "run_times": {"this_property": ["r²SCAN single point with band energies, 5 runs (9 atoms, 432 k-points): from 9 s (bands at 198 k-points) to 19 s (bands at 1,320 k-points) on 16 vCPUs (AMD EPYC), summing to 61 s.", "BoltzTraP2, band interpolation and Boltzmann transport, 3 runs (9 atoms): from 4 s (2 bands, 198 irreducible k-points) to 9 s (3 bands, 1,320 irreducible k-points) on 4 vCPUs (AMD EPYC), summing to 18 s.", "Together these used 17 vCPU-minutes."]}}